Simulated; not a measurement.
{"formula": "SrMgGe", "space_group": "Pnma", "property": "large polarons", "method": {"name": "r²SCAN, by Fröhlich's model and Feynman's solution of it, from the band masses, the Born charges and the vibrations at Γ", "program": "dft", "known_error": "In our tests on six simple semiconductors and halides, the electrons' coupling lay within 20% of the value that follows from measurements in five (listed by Devreese, arXiv:cond-mat/0004497) and was half of it in CuCl (whose measured phonon we took from memory), and holes, edges of d or f bands and compounds of Pb, Bi or Po weren't tested."}, "notes": ["Masses are in electron masses, at the polar phonons' energy from each band edge, and α is the Fröhlich coupling. The model leaves out short-range forces, which can trap a carrier whatever its α.", "Here k is in the reciprocal vectors of the cell that is given.", "The remaining notes are on the crystal's structure and ground state.", "A real form can lie above another if it is made at high pressure or temperature. DFT can also misrank two forms, as r²SCAN puts rutile above anatase, and hcp Co above bcc."], "caution": "Some of these results are doubtful; see the notes after them.", "values": {"electron_frohlich_coupling": 0.456, "electron_polaron_binding_meV": 9.9, "electron_polaron_mass_m_e": 0.32, "hole_frohlich_coupling": null, "hole_polaron_binding_meV": null, "hole_polaron_mass_m_e": null, "mean_longitudinal_polar_phonon_meV": 22}, "structure": {"cell": {"a": 7.842, "b": 4.605, "c": 8.567}, "sites": [["Sr", "4c", 0.0151, 0.25, 0.1834], ["Mg", "4c", 0.1413, 0.25, 0.5629], ["Ge", "4c", 0.2803, 0.25, 0.8914]], "relaxed_in": "r²SCAN", "starting_structure": "a calculated one from the Materials Project"}, "ground_state": {"method": "r²SCAN", "program": "dft", "energy_above_hull_meV_per_atom": 11, "magnetic_order": "none"}, "notes_on_the_results": {"notes": ["ε∞ is 16.10 and ε₀ is 28.0, and 1/ε∞ − 1/ε₀, as a mean over directions, is 0.0263. The longitudinal polar modes that screen most lie between 18 and 32 meV.", "Electrons, at Γ: the conductivity mass is 0.28, and α uses ⟨√m⟩² = 0.45. Summed over the polar modes, α is 0.46, and with a mean phonon of 22 meV the length √(ħ/2mω) is 19.9 Å. The polaron is bound by 9.9 meV, and its mass is 0.32. With the band's anisotropy, the coupling adds to the polaron's mass, to first order, as α = 0.61 would in a round band. By direction and band, the masses run from about 0.13 to 1.3 or more, so one mass stands for them only roughly. Another valley at the zone-boundary point k = (0, 0.5, 0.5), 0.12 eV further from the gap, is left out.", "Holes, at a point near k = (0, 0.04, 0): the conductivity mass is 0.37, and α uses ⟨√m⟩² = 0.34. Summed over the polar modes, α is 0.38, and with a mean phonon of 22 meV the length √(ħ/2mω) is 22.8 Å. The polaron is bound by 8.3 meV, and its mass is 0.40. With the band's anisotropy, the coupling adds to the polaron's mass, to first order, as α = 0.44 would in a round band. By direction and band, the masses run from about 0.16 to 0.61 or more, so one mass stands for them only roughly. None of these numbers for the holes counts as a value, since in r²SCAN another valley, or a flat stretch of the band, lies within 0.05 eV of their edge, and the model leaves that out.", "Each band within 0.12 eV of an edge is calculated out to 0.4 Å⁻¹ from it, and interpolated smoothly between the calculated directions. The conductivity mass is from the carriers' mean squared speed in those bands, by Boltzmann's weights. Their kT is set to two fifths of the phonons' energy, so that a parabolic band's current would be carried at that energy.", "For the coupling and the range of masses, a band is taken as a parabola in each direction, which understates α and the polaron's mass where it flattens further out. Where it doesn't reach the phonons' energy, the parabola is fitted where it comes nearest to that, and is rough. In the coupling, a split-off band counts by its Boltzmann factor at 300 K, or is left out if it's over 0.04 eV away and flat in some direction. A polaron's mass is the conductivity mass times the factor that Feynman's whole solution gives for the ellipsoid that best fits its band.", "With so narrow a calculated gap, ε∞ and a light band's mass can be far off, and the polarons' values with them.", "The remaining notes are on the crystal's structure and ground state.", "The crystal lies 11 meV per atom above another structure of this formula, one built by analogy with a form of BaMgGe, in space group P4/nmm.", "In r²SCAN, a gap as narrow as this crystal's is often half the real one, or less."]}, "run_times": {"this_property": ["r²SCAN DFPT Γ-point phonons, permittivity and Born charges with their ground state (12 atoms, 128 k-points, 686-point k-mesh for the density and further k-points of its own for the field's response): 2.7 min on 16 vCPUs (AMD EPYC).", "r²SCAN single point with band energies, 2 runs (12 atoms, 72 k-points): 10 s (bands at 56 k-points) and 16 s (bands at 99 k-points) on 16 vCPUs (AMD EPYC).", "r²SCAN single point with band energies, 4 runs (12 atoms, 72 k-points): from 13 s (bands at 1 k-point) to 18 s (bands at 21 k-points) on 4 vCPUs (Intel Xeon), summing to 66 s.", "Together these used 55 vCPU-minutes."]}}